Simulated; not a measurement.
{"formula": "NaLi2PuCl6", "space_group": "R3", "property": "Bader charges", "method": {"name": "r²SCAN+U (U = 1 eV on Pu), with Bader's analysis of the density", "program": "our DFT code", "known_error": "In our tests on over 100 crystals, our DFT code's and VASP's mean charges of an element differed by 0.01 e in the median, and by about 0.3 e at most, in perchlorates, where our DFT code's match a calculation with all the electrons."}, "notes": ["A Bader charge is not an oxidation state: in a salt it's usually smaller, and in an alloy it also counts how the atoms share the space.", "Our own script averages the atoms' charges, and gives any maximum of the density on a bond between two like atoms of a non-metal or metalloid to those atoms.", "The values leave out spin–orbit coupling.", "The remaining notes are on the crystal's structure and ground state.", "With spin–orbit coupling a gap in r²SCAN+U is usually too narrow, so it needn't be nearer the real one than the gap without.", "r²SCAN+U can choose the wrong magnetic order, or give one to a crystal that really has none."], "caution": "The crystal's structure or ground state is in some doubt; see the notes after the results.", "structure": {"cell": {"a": 6.716, "c": 18.219}, "sites": [["Na", "3a", 0, 0, 0], ["Li", "3a", 0, 0, 0.2031], ["Li", "3a", 0, 0, 0.7063], ["Pu", "3a", 0, 0, 0.5056], ["Cl", "9b", 0.0355, 0.3422, 0.7722], ["Cl", "9b", 0.0456, 0.7033, 0.2713]], "relaxed_in": "r²SCAN+U (U = 1 eV on Pu)", "starting_structure": "a calculated one from the Alexandria database"}, "values": {"mean_charges_e": {"Na": 0.89, "Li": 0.92, "Pu": 2.08, "Cl": -0.8}, "mean_basin_volumes_Å3": {"Na": 9.4, "Li": 3.8, "Pu": 20.8, "Cl": 33.0}}, "ground_state": {"method": "r²SCAN+U", "program": "our DFT code", "energy_above_hull_meV_per_atom": 28, "magnetic_order": "ferromagnetic", "kind_of_order_is_decided_in_this_method": false}, "notes_on_the_results": {"notes": ["The remaining notes are on the crystal's structure and ground state.", "The ground state's moments on plutonium are the spins alone, without the orbital moments that spin–orbit coupling brings. The real moments on plutonium, and their order, may be quite different, or they may vanish.", "The magnetic order is undecided, since the lowest states are too close to rank with confidence.", "An order of the f orbitals shifts atoms by up to 0.05 Å, which is averaged out in the structure that is given."]}, "run_times": {"this_property": ["Our DFT code, r²SCAN+U single point with Bader charges (10 atoms, 216 k-points, spin-polarised): 2.4 min on 16 vCPUs (Intel Xeon)."]}}